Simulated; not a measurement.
{"formula": "AgAlSbS4", "space_group": "Imma", "property": "phonon spectrum", "method": {"name": "harmonic phonons by finite displacements in r²SCAN", "program": "Our DFT code for the forces and phonopy 4.13 for the dynamical matrices, with our own scripts for the force constants, their interpolation and the sums", "known_error": "In our tests of r²SCAN, 11 of 136 crystals with a measured structure had an imaginary mode, and in 7 crystals whose lowest mode was at 20i to 73i cm⁻¹, VASP's lay within 9 cm⁻¹ of it. Those tests had phonopy's usual interpolation, and not this one, which hasn't been tested against measurement. It's least sure for the softest sound waves, which it can make too stiff or too soft, above all in layers, chains or molecules."}, "notes": ["The force constants are from frozen waves at 5 distinct wavevectors, on a superlattice that is at least 14 Å across.", "The electrons are smeared by 0.15 eV, which weakens any anomaly that comes from the Fermi surface.", "The zone's boundary is listed only where a wave doubles the cell.", "In a metal an imaginary mode can depend on the functional: in our test on a compound without moments, one of about 70i cm⁻¹ in r²SCAN was a real 75 in PBEsol.", "The k-points can move a metal's low modes far: in our tests a denser mesh raised one by half in one metal, and made a large imaginary one real in another.", "A negative frequency is an imaginary one.", "Wavevectors q are in the reciprocal axes of the conventional cell.", "The values leave out spin–orbit coupling."], "caution": "Some of these results are doubtful; see the notes after them.", "structure": {"cell": {"a": 7.294, "b": 7.637, "c": 10.599}, "sites": [["Ag", "4e", 0, 0.25, 0.647], ["Al", "4c", 0.25, 0.25, 0.25], ["Sb", "4a", 0, 0, 0], ["S", "8h", 0, 0.0366, 0.2467], ["S", "8i", 0.2498, 0.25, 0.4795]], "relaxed_in": "r²SCAN", "starting_structure": "a calculated one from the Alexandria database"}, "values": {"has_imaginary_modes": true, "most_imaginary_frequency_cm-1": -182, "most_imaginary_at": "q = (0, 0, 1)", "highest_frequency_cm-1": 382, "optical_frequencies_at_gamma_cm-1": [63, 68, 70, 72, 72, 75, 78, 80, 91, 120, 124, 149, 150, 174, 180, 189, 190, 204, 213, 215, 221, 227, 228, 238, 245, 251, 252, 257, 279, 297, 302, 303, 307, 309, 347, 348, 358, 372, 377], "frequencies_at_zone_boundary_cm-1": {"q = (0, 0, 1)": [-182, 46, 46, 58, 68, 71, 71, 74, 83, 101, 101, 102, 109, 118, 138, 148, 151, 166, 185, 185, 192, 201, 205, 209, 218, 234, 259, 260, 265, 278, 278, 284, 285, 294, 298, 301, 307, 325, 336, 346, 355, 359], "q = (0, 1/2, 1/2)": [-132, 39, 41, 46, 51, 68, 80, 83, 85, 90, 95, 97, 98, 125, 150, 153, 162, 177, 185, 188, 192, 209, 213, 216, 217, 220, 235, 256, 266, 267, 272, 282, 288, 293, 295, 298, 303, 331, 335, 350, 361, 382], "q = (1/2, 0, 1/2)": [23, 38, 41, 57, 62, 65, 69, 79, 79, 82, 92, 106, 130, 139, 143, 154, 157, 190, 191, 196, 197, 215, 218, 219, 221, 237, 237, 244, 246, 248, 260, 276, 296, 299, 311, 323, 323, 324, 331, 347, 364, 374], "q = (1/2, 1/2, 0)": [41, 41, 54, 54, 67, 67, 90, 90, 94, 94, 108, 108, 109, 109, 148, 148, 175, 175, 197, 197, 206, 206, 210, 210, 222, 222, 248, 248, 250, 250, 266, 266, 296, 296, 312, 312, 335, 335, 337, 337, 358, 358]}, "dispersion_cm-1": {"(ζ, 0, 0)": {"ζ = 0": [0, 0, 0, 63, 68, 70, 72, 72, 75, 78, 80, 91, 120, 124, 149, 150, 174, 180, 189, 190, 204, 213, 215, 221, 227, 228, 238, 245, 251, 252, 257, 279, 297, 302, 303, 307, 309, 347, 348, 358, 372, 377], "ζ = 1/2*": [-55, 37, 49, 57, 60, 67, 77, 78, 83, 87, 89, 98, 125, 141, 153, 158, 160, 178, 195, 198, 201, 213, 213, 214, 222, 240, 242, 244, 248, 253, 257, 270, 294, 299, 311, 322, 324, 331, 339, 346, 363, 363], "ζ = 1": [-182, 46, 46, 58, 68, 71, 71, 74, 83, 101, 101, 102, 109, 118, 138, 148, 151, 166, 185, 185, 192, 201, 205, 209, 218, 234, 259, 260, 265, 278, 278, 284, 285, 294, 298, 301, 307, 325, 336, 346, 355, 359]}, "(0, ζ, 0)": {"ζ = 0": [0, 0, 0, 63, 68, 70, 72, 72, 75, 78, 80, 91, 120, 124, 149, 150, 174, 180, 189, 190, 204, 213, 215, 221, 227, 228, 238, 245, 251, 252, 257, 279, 297, 302, 303, 307, 309, 347, 348, 358, 372, 377], "ζ = 1/2*": [-82, -46, 39, 49, 64, 66, 75, 78, 88, 89, 94, 102, 106, 113, 135, 151, 169, 183, 184, 184, 189, 192, 211, 216, 220, 234, 249, 258, 263, 265, 265, 279, 289, 293, 295, 300, 303, 333, 341, 349, 363, 375], "ζ = 1": [-182, 46, 46, 58, 68, 71, 71, 74, 83, 101, 101, 102, 109, 118, 138, 148, 151, 166, 185, 185, 192, 201, 205, 209, 218, 234, 259, 260, 265, 278, 278, 284, 285, 294, 298, 301, 307, 325, 336, 346, 355, 359]}, "(0, 0, ζ)": {"ζ = 0": [0, 0, 0, 63, 68, 70, 72, 72, 75, 78, 80, 91, 120, 124, 149, 150, 174, 180, 189, 190, 204, 213, 215, 221, 227, 228, 238, 245, 251, 252, 257, 279, 297, 302, 303, 307, 309, 347, 348, 358, 372, 377], "ζ = 1/2*": [-110, 37, 42, 60, 60, 72, 74, 74, 78, 81, 83, 99, 100, 125, 132, 154, 162, 178, 183, 192, 194, 199, 214, 224, 229, 230, 250, 255, 255, 262, 267, 281, 293, 295, 299, 301, 306, 337, 341, 358, 365, 366], "ζ = 1": [-182, 46, 46, 58, 68, 71, 71, 74, 83, 101, 101, 102, 109, 118, 138, 148, 151, 166, 185, 185, 192, 201, 205, 209, 218, 234, 259, 260, 265, 278, 278, 284, 285, 294, 298, 301, 307, 325, 336, 346, 355, 359]}}, "density_of_states": {"bin_width_cm-1": 20, "percent_of_modes": [0, 2, 6, 9, 7, 4, 4, 4, 3, 8, 8, 5, 8, 6, 5, 6, 4, 5, 4, 0], "percent_imaginary": 1.9}, "mean_frequency_cm-1": null, "zero_point_energy_meV_per_atom": null, "vibrational_entropy_J_per_K_mol_atoms": null, "isochoric_heat_capacity_J_per_K_mol_atoms": null}, "ground_state": {"method": "r²SCAN", "program": "our DFT code", "energy_above_hull_meV_per_atom": 68, "magnetic_order": "none"}, "notes_on_the_results": {"notes": ["For the interpolation, each force constant is shared among its pair's periodic images, with weights that fall as the seventh power of their distance, and the shares are then adjusted to meet Born and Huang's conditions of rotational invariance and zero stress. That leaves the modes at the superlattice's own wavevectors as they were calculated.", "The imaginary modes weren't calculated again with more k-points, although too few can make one where the bands are steep.", "There are imaginary modes at 2 of the 5 wavevectors that were calculated. The lowest calculated mode is 182i cm⁻¹ at the zone-boundary point q = (0, 0, 1). It has 100% of its kinetic energy on S. S moves furthest. So the crystal, as calculated, would distort at 0 K, unless zero-point motion prevents it. Heat can make such a structure stable, which harmonic phonons can't show.", "The sums over the modes don't count as values, since they need every mode to be real. With every imaginary mode, which is 1.9% of all, taken as a real one of the same size, the sums over the zone give a mean frequency of 196 cm⁻¹, a zero-point energy of 36.4 meV per atom, and at 298 K an entropy of 31.9 and a heat capacity of 22.8 J/(K·mol of atoms).", "The dispersion's lines are in the reciprocal axes of the conventional cell, and run from Γ up to the wave that doubles the primitive cell. A point with * is interpolated, which is least sure for the lowest branches, and can make a real mode imaginary, or an imaginary one real."]}, "run_times": {"this_property": ["Our DFT code, r²SCAN single point (14 atoms, 128 k-points): 26 s on 4 vCPUs (Intel Xeon).", "Our DFT code, r²SCAN single point, 64 runs: from 8 s (14 atoms, 128 k-points) to 81 s (28 atoms, 64 k-points) on 16 vCPUs, summing to 36 min.", "phonopy, phonon spectrum and thermal properties from given force constants (14 atoms): 2 s on 4 vCPUs (Intel Xeon).", "phonopy, phonon spectrum and thermal properties from given force constants (14 atoms): 4 s on 1 vCPU (Intel Xeon).", "phonopy, phonon density of states from given force constants (14 atoms): 1 s on 1 vCPU (Intel Xeon).", "phonopy, phonon dispersion from given force constants (14 atoms): 1 s on 1 vCPU (Intel Xeon).", "Together these used 9.6 vCPU-hours."]}}